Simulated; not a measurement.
{"formula": "LaMgInTe3", "space_group": "Cmcm", "property": "band gap under pressure", "method": {"name": "r²SCAN+rVV10, from cells of slightly less and more volume with the shape and atoms relaxed, at 0 K", "program": "dft", "known_error": "In our tests of r²SCAN on nine mostly stiff crystals without moments, the gap's dE/d ln V was on average 1.0 eV from the measured one and its dE/dP 7 meV per GPa, though a soft crystal's error per GPa can be many times that."}, "notes": ["The slopes leave out spin–orbit coupling, which can change them.", "The remaining notes are on the crystal's structure and ground state.", "The gap in r²SCAN+rVV10 is typically 20 to 30% too narrow, by our tests."], "caution": "Some of these results are doubtful; see the notes after them.", "values": {"gap_slope_with_pressure_meV_per_GPa": -143, "gap_slope_with_log_volume_eV": 3.29, "least_direct_gap_slope_with_log_volume_eV": 2.56, "hydrostatic_bulk_modulus_GPa": 23.0}, "structure": {"cell": {"a": 4.605, "b": 14.838, "c": 12.222}, "sites": [["La", "4a", 0, 0, 0], ["Mg", "4c", 0, 0.4668, 0.25], ["In", "4c", 0, 0.758, 0.25], ["Te", "4c", 0, 0.0789, 0.25], ["Te", "8f", 0, 0.3583, 0.0663]], "relaxed_in": "r²SCAN+rVV10", "starting_structure": "a calculated one from the Open Quantum Materials Database"}, "ground_state": {"method": "r²SCAN+rVV10", "program": "dft", "energy_above_hull_meV_per_atom": 130, "band_gap_eV": 1.5, "band_gap_with_spin_orbit_eV": 1.43, "magnetic_order": "none"}, "notes_on_the_results": {"notes": ["With 2% less and more volume (steps of 0.02 in ln V), and the shape and atoms relaxed, the pressure changes by +0.49 and −0.43 GPa, which is a bulk modulus of 23.0 GPa. Each 1% of volume changes a by 0.15%, b by 0.58% and c by 0.27%.", "The r²SCAN+rVV10 gap changes by −67 meV when squeezed and by +65 meV when stretched, so dE/d ln V is 3.29 eV and dE/dP is −143.2 meV per GPa.", "The least direct gap changes by −52 meV when squeezed and by +50 meV when stretched, so its dE/d ln V is 2.56 eV and its dE/dP is −111.3 meV per GPa.", "In this method a strain lowers the structure's energy, so it is mechanically unstable, and these results are for it with its symmetry kept."]}, "run_times": {"this_property": ["r²SCAN+rVV10 relaxation in a fixed cell, 6 runs (12 atoms, 96 k-points): from 12 s (1 step) to 28 s (4 steps) on 16 vCPUs (AMD EPYC), summing to 1.9 min.", "r²SCAN+rVV10 single point with band energies, 3 runs (12 atoms, 24 k-points, bands at 56 k-points): 10 to 12 s each on 16 vCPUs, summing to 33 s.", "Together these used 39 vCPU-minutes."]}}